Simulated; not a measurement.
{"formula": "Ag5Sc2Cl12", "space_group": "C2/m", "property": "electric field gradients and quadrupole couplings", "method": {"name": "r²SCAN+rVV10", "program": "dft", "known_error": "In our tests on 74 crystals, 83 quadrupole couplings of various elements lay typically 10% from the measured ones, and within 25% four times in five, though small ones can be far off."}, "notes": ["The gradients are for atoms at rest. Vzz is the tensor's principal value of largest size. A coupling is the size of eQVzz/h, for the isotope's tabulated quadrupole moment Q (Stone, IAEA, INDC(NDS)-0833, 2021). A site's number counts its element's sites in the structure's order."], "caution": "Some of these results are doubtful; see the notes after them.", "values": {"sites": {"Ag1": {"Vzz_1e21_V_per_m2": 1.91, "asymmetry": 0.97}, "Ag2": {"Vzz_1e21_V_per_m2": 8.63, "asymmetry": 0.04}, "Ag3": {"Vzz_1e21_V_per_m2": -2.59, "asymmetry": 0.9}, "Sc": {"Vzz_1e21_V_per_m2": -2.31, "asymmetry": 0.3, "isotope": "45Sc", "quadrupole_coupling_size_MHz": 12.3, "highest_NQR_line_MHz": 2.61}, "Cl1": {"Vzz_1e21_V_per_m2": -7.05, "asymmetry": 0.04, "Vzz_axis": "at 86° to its shortest bond (to Sc)", "isotope": "35Cl", "quadrupole_coupling_size_MHz": 13.9, "highest_NQR_line_MHz": 6.96}, "Cl2": {"Vzz_1e21_V_per_m2": -6.91, "asymmetry": 0.06, "Vzz_axis": "at 84° to its shortest bond (to Sc)", "isotope": "35Cl", "quadrupole_coupling_size_MHz": 13.7, "highest_NQR_line_MHz": 6.83}, "Cl3": {"Vzz_1e21_V_per_m2": 16.2, "asymmetry": 0.1, "Vzz_axis": "towards a neighbouring Ag", "isotope": "35Cl", "quadrupole_coupling_size_MHz": 32.0, "highest_NQR_line_MHz": 16.0}, "Cl4": {"Vzz_1e21_V_per_m2": 6.38, "asymmetry": 0.83, "Vzz_axis": "at 26° to its shortest bond (to Sc)", "isotope": "35Cl", "quadrupole_coupling_size_MHz": 12.6, "highest_NQR_line_MHz": 6.99}}}, "structure": {"cell": {"a": 13.71, "b": 7.296, "c": 9.129, "beta": 103.31}, "sites": [["Ag", "2a", 0, 0, 0], ["Ag", "4i", 0.2776, 0, 0.7943], ["Ag", "4i", 0.2878, 0, 0.1232], ["Sc", "4h", 0, 0.2504, 0.5], ["Cl", "4i", 0.0417, 0, 0.3368], ["Cl", "4i", 0.4627, 0, 0.6702], ["Cl", "8j", 0.1295, 0.2452, 0.0274], ["Cl", "8j", 0.1761, 0.2602, 0.6378]], "relaxed_in": "r²SCAN+rVV10", "starting_structure": "a calculated one from the Alexandria database"}, "ground_state": {"method": "r²SCAN+rVV10", "program": "dft", "energy_above_hull_meV_per_atom": 32, "magnetic_order": "none"}, "notes_on_the_results": {"notes": ["By Löwdin's projections, Cl1's p orbital along the axis of Vzz holds 1.89 electrons, and the two across it 1.79 each on average; Cl2's p orbital along the axis of Vzz holds 1.89 electrons, and the two across it 1.79 each on average; Cl3's p orbital along the axis of Vzz holds 1.70 electrons, and the two across it 1.92 each on average. These counts move charge from anions to cations, so they compare only between sites with like neighbours, and to about 0.03 electron. In our tests such counts followed large changes of a gradient, but not always those of about 10%.", "At Ag1, Ag2, Ag3 and Sc, a coarser mesh of k-points may change the gradient by up to a quarter, or by 0.04 × 10²¹ V/m² where it is small.", "Where the asymmetry is near 1, Vzz's sign and axis say little.", "The remaining notes are on the crystal's structure and ground state.", "By the formula's charges, there are holes on its Ag or its anions, which r²SCAN+rVV10 may spread too far. So the real crystal may have moments or a gap, as most other salts with such holes do in our calculations."]}, "run_times": {"this_property": ["r²SCAN+rVV10 single point with electric field gradients, 2 runs (19 atoms): 34 s (245 k-points) and 49 s (480 k-points) on 16 vCPUs (Intel Xeon).", "r²SCAN+rVV10 single point (19 atoms, 245 k-points): 46 s on 16 vCPUs (Intel Xeon).", "Together these used 34 vCPU-minutes."]}}